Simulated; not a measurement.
{"formula": "KTl2SeF", "space_group": "P2_1/m", "property": "relaxed structure and formation energy", "method": {"name": "r²SCAN+rVV10", "program": "our DFT code", "known_error": "On layered crystals in our tests, it missed measured formation enthalpies by 0.08 eV per atom and volumes by 1.9% on average. Its competing phases and elements may have used any of our builds. Put on one zero, their energies agreed within 0.13 meV per atom in nine of ten, but about one magnetic run in fifty ended in another state."}, "notes": ["A learned potential took the relaxation's first steps, and DFT finished it. No distortion of lower symmetry was looked for, except any that an order of spins or orbitals brings, so the crystal may be unstable against one.", "The values with spin–orbit coupling rest on a further run, with no atom moved. All the others leave it out. In our tests on six compounds, our DFT code and VASP differed by 0.01 eV per atom on average in the coupling's effect on the formation energy.", "The hull is built from a list of measured and predicted phases of these elements, in the same method. Most of those were relaxed by a learned potential and then loosely by DFT, which in a few left the potential's cell as it was.", "Without spin–orbit coupling, which lowers free atoms of Tl, Pb, Bi and Po, the cohesive energy is too high.", "A label such as Tl1 counts that element's sites, in the structure's order.", "The formation energy is relative to bcc K, hcp Tl, trigonal Se and F₂ molecules.", "Our list of phases has no other structure of this formula, so none was compared.", "Without spin–orbit coupling, the gap in r²SCAN+rVV10 of a halide of Tl or Pb is typically about 10% too narrow."], "structure": {"cell": {"a": 7.035, "b": 4.109, "c": 9.529, "beta": 89.17}, "sites": [["K", "2e", 0.2149, 0.25, 0.4789], ["Tl", "2e", 0.1306, 0.25, 0.8632], ["Tl", "2e", 0.6425, 0.25, 0.854], ["Se", "2e", 0.6098, 0.25, 0.2727], ["F", "2e", 0.9143, 0.25, 0.6535]], "relaxed_in": "r²SCAN+rVV10", "before_relaxation": {"source": "a calculated one from the Alexandria database", "space_group": "P2_1/m", "cell": {"a": 7.347, "b": 4.247, "c": 9.726, "beta": 91.55}, "sites": [["K", "2e", 0.2148, 0.25, 0.4787], ["Tl", "2e", 0.1354, 0.25, 0.857], ["Tl", "2e", 0.6506, 0.25, 0.8545], ["Se", "2e", 0.6037, 0.25, 0.2571], ["F", "2e", 0.924, 0.25, 0.6437]]}}, "values": {"formation_energy_eV_per_atom": -1.355, "energy_above_hull_meV_per_atom": 87, "cohesive_energy_eV_per_atom": 3.2, "band_gap_eV": 1.32, "gap_is_direct": false, "least_direct_gap_eV": 1.97, "density_g_per_cm3": 6.58, "volume_Å3_per_atom": 27.54, "magnetic_order": "none", "formation_energy_with_spin_orbit_eV_per_atom": -1.312, "band_gap_with_spin_orbit_eV": 1.22, "least_direct_gap_with_spin_orbit_eV": 1.83, "dimensions_of_bonding": 2, "is_polar": false, "nearest_neighbours_Å": {"Tl–F": 2.53, "K–F": 2.58, "Tl–Se": 2.98}, "neighbours": {"K": "3 F (2 at 2.58 and 1 at 2.67 Å) and 3 Se at 3.38 Å [KF₃Se₃ octahedron, angles 75 to 105°]", "Tl1": "1 F at 2.53 Å, 2 Se at 3.03 Å and 1 Tl at 3.44 Å [TlFSe₂, with angles of 85 and 92°]", "Tl2": "1 F at 2.68 Å, 2 Se at 2.98 Å and 1 Tl at 3.44 Å [TlFSe₂, with angles of 87 and 98°]", "Se": "4 Tl (2 at 2.98 and 2 at 3.03 Å) and 3 K at 3.38 Å", "F": "2 Tl at 2.53 and 2.68 Å and 3 K (2 at 2.58 and 1 at 2.67 Å)"}, "shortest_distances_of_other_pairs_Å": {"K–K": 3.67, "K–Tl": 3.7}, "lowest_mixture_of_other_formulas": [{"formula": "Tl2Se", "space_group": "P3", "share_of_atoms": 0.6, "formation_energy_eV_per_atom": -0.424, "structure_is_by_analogy": true}, {"formula": "KF", "space_group": "Fm-3m", "share_of_atoms": 0.4, "formation_energy_eV_per_atom": -2.967, "structure_is_from": "the Materials Project"}], "energy_above_that_mixture_meV_per_atom": 87}, "notes_on_the_results": {"notes": ["Through its 2 Se and 1 F, each Tl shares an edge with 1 Tl, and corners with 5 Tl (Tl–F/Se–Tl 82 to 131°). That count leaves out K.", "The strongest bonds, judged by their lengths, form layers, and the shortest contact between those is Tl–Tl at 3.76 Å.", "No moments survive from a start with parallel spins.", "The band gap is indirect, from a point near k = (0.11, 0, −0.18) to a point near k = (0, 0.36, 0.46). The least direct gap lies at a point near k = (0.11, 0, 0.08). Here k is in the reciprocal axes of the conventional cell."]}, "run_times": {"relaxation_and_ground_state": ["The learned potential PET-MAD, first guess at the structure, which DFT may not use (10 atoms): 18 s on 4 vCPUs (AMD EPYC).", "Our DFT code, r²SCAN+rVV10 single point, 2 runs (10 atoms): 10 s (24 k-points) and 16 s (36 k-points, spin-polarised) on 4 vCPUs (Intel Xeon).", "Our DFT code, r²SCAN+rVV10 relaxation, 2 runs (10 atoms): 18 s (36 k-points, 10 steps) and 18 s (144 k-points, 2 steps) on 16 vCPUs (Intel Xeon).", "Our DFT code, r²SCAN+rVV10 single point with band energies, 3 runs (10 atoms, 36 k-points): from 10 s (bands at 86 k-points) to 16 s (bands at 76 k-points) on 16 vCPUs (Intel Xeon), summing to 37 s.", "Our DFT code, r²SCAN+rVV10+SOC single point with band energies (10 atoms, 24 k-points, bands at 17 k-points): 12 s on 16 vCPUs (Intel Xeon).", "Together these used 26 vCPU-minutes."]}}